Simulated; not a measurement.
{"formula": "PdGeTe4", "space_group": "Cmc2_1", "property": "relaxed structure and formation energy", "method": {"name": "r²SCAN+rVV10", "program": "dft", "known_error": "On layered crystals in our tests, it missed measured formation enthalpies by 0.08 eV per atom and volumes by 1.9% on average. Its competing phases and elements may have used any of our builds. Put on one zero, their energies agreed within 0.13 meV per atom in nine of ten, but about one magnetic run in fifty ended in another state."}, "notes": ["A learned potential took the relaxation's first steps, and DFT finished it. No distortion of lower symmetry was looked for, except any that an order of spins or orbitals brings, so the crystal may be unstable against one.", "The values with spin–orbit coupling rest on a further run, with no atom moved. All the others leave it out.", "The hull is built from a list of measured and predicted phases of these elements, in the same method. Most of those were relaxed by a learned potential and then loosely by DFT, which in a few left the potential's cell as it was.", "In our tests the cohesive energies of 22 transition metals missed by 0.4 eV per atom on average, and a compound carries its elements' errors in proportion.", "The states at the Fermi level are averaged over about 0.1 eV.", "A label such as Te1 counts that element's sites, in the structure's order.", "The formation energy is relative to fcc Pd (ferromagnetic in r²SCAN+rVV10, unlike the real metal; the moments lower that metal by about 10 meV per Pd atom), diamond Ge and trigonal Te."], "values": {"formation_energy_eV_per_atom": -0.151, "energy_above_hull_meV_per_atom": 47, "cohesive_energy_eV_per_atom": 3.24, "band_gap_eV": 0.0, "states_at_fermi_level_per_eV_per_atom": 0.33, "unenhanced_sommerfeld_coefficient_mJ_per_K2_per_mol_of_atoms": 0.77, "density_g_per_cm3": 6.72, "volume_Å3_per_atom": 28.41, "magnetic_order": "none", "formation_energy_with_spin_orbit_eV_per_atom": -0.147, "band_gap_with_spin_orbit_eV": 0.0, "dimensions_of_bonding": 2, "is_polar": true, "nearest_neighbours_Å": {"Pd–Ge": 2.43, "Ge–Te": 2.69, "Pd–Te": 2.74, "Te–Te": 2.76}, "neighbours": {"Pd": "1 Ge at 2.43 Å and 5 Te (2 at 2.74, 1 at 2.77 and 2 at 2.78 Å)", "Ge": "1 Pd at 2.43 Å and 3 Te (1 at 2.69 and 2 at 2.71 Å) [GeTe₃, with angles of 92 and 98°]", "Te1": "2 Ge at 2.71 Å and 1 Pd at 2.77 Å", "Te2": "1 Ge at 2.69 Å, 2 Pd at 2.78 Å and 2 Te at 3.20 Å", "Te3": "2 Pd at 2.74 Å and 1 Te at 2.76 Å", "Te4": "3 Te (1 at 2.76 and 2 at 3.20 Å)"}, "lowest_mixture_of_other_formulas": [{"formula": "PdTe2", "space_group": "P-3m1", "share_of_atoms": 0.5, "formation_energy_eV_per_atom": -0.349, "structure_is_from": "the Materials Project"}, {"formula": "GeTe", "space_group": "R-3m", "share_of_atoms": 0.333, "formation_energy_eV_per_atom": -0.069, "structure_is_from": "Alexandria"}, {"formula": "Te", "share_of_atoms": 0.167}], "energy_above_that_mixture_meV_per_atom": 47}, "structure": {"cell": {"a": 4.075, "b": 15.703, "c": 10.654}, "sites": [["Pd", "4a", 0, 0.1884, 0], ["Ge", "4a", 0, 0.2626, 0.2005], ["Te", "4a", 0, 0.13, 0.7548], ["Te", "4a", 0, 0.1996, 0.435], ["Te", "4a", 0, 0.4191, 0.5653], ["Te", "4a", 0, 0.4381, 0.8224]], "relaxed_in": "r²SCAN+rVV10", "before_relaxation": {"source": "a calculated one from the Open Quantum Materials Database", "space_group": "Cmc2_1", "cell": {"a": 4.145, "b": 15.849, "c": 10.752}, "sites": [["Pd", "4a", 0, 0.1877, 0], ["Ge", "4a", 0, 0.2636, 0.2], ["Te", "4a", 0, 0.1291, 0.7561], ["Te", "4a", 0, 0.2003, 0.4361], ["Te", "4a", 0, 0.4179, 0.5646], ["Te", "4a", 0, 0.4377, 0.8236]]}}, "notes_on_the_results": {"notes": ["Through its 5 Te, Pd shares edges with 2 Pd and 2 Ge. Through its 3 Te, Ge shares edges with 2 Pd, and corners with 2 Ge (Ge–Te–Ge 98°).", "The strongest bonds, judged by their lengths, form layers, and the shortest contact between those is Te–Te at 3.42 Å.", "Another structure of this formula, one from Alexandria in space group P2/m, lies 24 meV per atom below the crystal. That structure has a formation energy of −0.174 eV per atom and 25.6 Å³ per atom, and is listed with 6 atoms in its primitive cell. On its own mesh of k-points, that structure's gap is zero in r²SCAN+rVV10.", "No lower state came from starting with parallel spins."]}, "run_times": {"relaxation_and_ground_state": ["The learned potential PET-MAD, first guess at the structure, which DFT may not use (12 atoms): 19 s on 4 vCPUs (AMD EPYC).", "r²SCAN+rVV10 single point, 2 runs (12 atoms): 18 s (120 k-points, light settings) and 78 s (48 k-points, spin-polarised) on 4 vCPUs (Intel Xeon).", "r²SCAN+rVV10 single point, 2 runs (12 atoms, 120 k-points, spin-polarised, light settings): 23 to 59 s each on 16 vCPUs (Intel Xeon).", "r²SCAN+rVV10 relaxation, 2 runs (12 atoms): 39 s (120 k-points, 10 steps) and 51 s (288 k-points, 6 steps) on 16 vCPUs (Intel Xeon).", "r²SCAN+rVV10 single point with band energies (12 atoms, 144 k-points, bands at 160 k-points): 29 s on 16 vCPUs (AMD EPYC).", "r²SCAN+rVV10 single point with density of states (12 atoms, 81 k-points, 648-point k-mesh for the density of states): 31 s on 16 vCPUs (Intel Xeon).", "r²SCAN+rVV10+SOC single point with density of states (12 atoms, 81 k-points, 648-point k-mesh for the density of states): 1.8 min on 16 vCPUs (Intel Xeon).", "Together these used 99 vCPU-minutes."]}}